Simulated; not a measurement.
{"formula": "La3YO6", "space_group": "Ia-3", "property": "point defect", "of": {"defect": "La on Y's site"}, "method": {"name": "HSE06 supercell at one k-point, with the atoms relaxed from where r²SCAN left them after a search in PBEsol, and corrected for its size", "program": "VASP 6.6.1, with our DFT code for the band gap and the permittivities, and pydefect 0.10.1 for the correction", "known_error": "This sort of defect wasn't checked systematically, but donors' levels deeper than 0.1 eV were 0.3 eV from measured ones on average, and anion vacancies' 0.5 eV; those tests had no relaxation in the hybrid."}, "notes": ["An electron that might trap itself beside it wasn't sought. This La has no valence electron left to give once the defect's charge is 0, so at +2 the further holes are on the host's atoms. Only the nearest neighbours are listed, so longer bonds may be left out.", "The remaining notes are on the crystal's structure and ground state.", "The gap in r²SCAN is typically 20 to 30% too narrow, by our tests."], "caution": "Some of these results are doubtful; see the notes after them.", "structure": {"cell": {"a": 11.192}, "sites": [["La", "24d", 0.2815, 0, 0.25], ["Y", "8a", 0, 0, 0], ["O", "48e", 0.0954, 0.1343, 0.6266]], "relaxed_in": "r²SCAN", "starting_structure": "an ordered model of a disordered alloy, made by putting other elements into a structure from the Materials Project or the Crystallography Open Database and relaxing it with the learned potential PET-OMat"}, "values": {"host_band_gap_eV": 4.53, "stable_charges": null, "transition_levels": [{"charges": "+2/0", "above_valence_band_eV": null, "below_conduction_band_eV": null}]}, "ground_state": {"method": "r²SCAN", "program": "our DFT code", "energy_above_hull_meV_per_atom": 23, "magnetic_order": "none"}, "notes_on_the_results": {"notes": ["Charges from +2 to −2 were calculated, in a supercell of 80 atoms whose images lie 11.2 Å apart. There, at one mean-value k-point, away from Γ, VASP relaxed 17 defect structures with PBEsol, and then, with r²SCAN, the best at each charge that the defect held. A relaxation stops, often at its first step in the second functional, once it is predicted to gain under 4 meV more in the first or 8 meV in the second, and that gain is counted. One that runs out of steps may have up to 50 meV left. The size correction (after Kumagai and Oba) uses a static permittivity of 16.4.", "VASP then relaxed the perfect cell and three of the defect's structures in HSE06, on the same lattice. The perfect cell's atoms moved by up to 0.01 Å, which gained 0.02 eV, and the defect's structures were given the same moves beforehand. The valence-band top is the perfect cell's highest level, moved by r²SCAN's step from its k-point to the true top. The gap of 4.53 eV is HSE06's by our DFT code on r²SCAN's structure, plus the 0.01 eV by which relaxing widened it at the cell's k-point.", "The study in r²SCAN has these doubts. A hole traps itself beside it by 0.19 eV, and in the perfect crystal by 0.32 eV, so the defect hardly binds it, and the energy and levels at a charge of +1 aren't counted. The hybrid started only from its structures, so a level beside a charge of +1 isn't settled here either.", "With r²SCAN, VASP also ran the states that are stable or nearly so in a larger supercell, of 160 atoms whose images lie 15.8 Å apart, but not every run there finished and came to rest. So they all keep the first cell's energies.", "As the Fermi level rises through the gap, the defect's charge seems to go from +2 to 0. (+2/0) isn't settled, and came out 0.15 eV above the valence-band top and 4.39 eV below the conduction-band bottom. It takes more than one electron at once (negative U), and there the charge +1 lies 0.20 eV higher. No negative state was found to be stable in the gap.", "Counting from the valence-band top, the study from r²SCAN's energies, in HSE06's gap of 4.52 eV on r²SCAN's structure, has (+1/0) at 0.19 eV. That study's energy at a charge of +1 isn't plain r²SCAN's, whose self-interaction tends to spread a carrier. The trapped hole's energy is taken from its orbital, as calculated in the same structure without that carrier. Not all of that study's levels are settled.", "At a charge of 0, it has 6 O at 2.44 Å, where Y had 6 O at 2.33 Å. At a charge of +2, it has 6 O at 2.30 to 2.45 Å, where Y had 6 O at 2.33 Å, and lies 0.4 Å off the site, and one O atom has moved 1.0 Å off its site, and two O have formed a bond of 1.50 Å.", "The defect's own relaxation in HSE06 gained 0.05 eV at +2, 0.03 eV at +1 and 0.01 eV at 0.", "The following capture's numbers are only for information, and aren't settled, since one of its two states isn't counted as stable. At a charge of +2 the defect can capture an electron from the conduction-band bottom, which frees 4.18 eV. The atoms then move, by 7.9 amu^½ Å in mass-weighted distance, and give 4.11 eV to phonons, so the emission peaks at 0.07 eV. Of that relaxation, 0.31 eV is the correction for the cell's size, mostly for the ions' polarisation beyond it. The motion and its forces are only those within the cell. By the forces that set off that motion, the phonons' mean energy is 32 meV, and so the Huang–Rhys factor is 127. That makes the band 0.86 eV wide at half its height in the cold, and 1.15 eV at 300 K. The two states' parabolas cross 0.00 eV up, which is the classical barrier to capture without light. Any error in HSE06's gap passes into these energies. This capture is at the level (+2/+1), 0.35 eV above the valence-band top and 4.18 eV below the conduction-band bottom. That isn't among the levels above, since the state at a charge of +1 misses being stable by 0.20 eV where it comes nearest. In that state, with one unpaired electron and 66% of the atoms' spin on one O, it has 6 O at 2.35 to 2.58 Å, where Y had 6 O at 2.33 Å.", "Where La has a partly filled d or f shell, its levels are less sure, since its starting structures and spins come from semilocal functionals, and a hybrid too can misplace such a shell. Much of the conduction-band bottom lies on La, whose 4f levels r²SCAN misplaces, so the defect's levels are less sure than usual. That near the valence-band top, and at so high a charge, (+2/0) may not lie in the gap at all, given the error of the correction for the cell's size.", "HSE06 often makes so wide a gap too narrow, by a few tenths of an eV or, in the widest, by over 2 eV, so levels may lie further from one edge or both than is given, and one just inside the true gap may be missed.", "The remaining notes are on the crystal's structure and ground state.", "Another structure of this formula, one built by analogy in space group R-3, lies 20 meV per atom below the crystal."]}, "run_times": {"this_property": ["Our DFT code, r²SCAN single point (40 atoms, 3×3×3 k-mesh): 16 s on 4 vCPUs (AMD EPYC).", "Our DFT code, HSE06 single point with band energies (40 atoms, 2×2×2 k-mesh, bands at 1 k-point): 2.9 min on 16 vCPUs (AMD EPYC).", "Our DFT code, r²SCAN single point with band energies (40 atoms, 3×3×3 k-mesh, bands at 4 k-points): 8 s on 16 vCPUs (AMD EPYC).", "Our DFT code, r²SCAN DFPT Γ-point phonons, permittivity and Born charges with their ground state (40 atoms, 3×3×3 k-mesh, further k-points of its own for the field's response): 2.1 min on 16 vCPUs (AMD EPYC).", "pydefect, finite-size charge corrections, 25 runs: 2 to 9 s each on 4 vCPUs, summing to 91 s.", "Its runs, timed or not, include those on the perfect crystal, and the semilocal search for the defect's structures."]}}